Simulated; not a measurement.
{"formula": "Rb2CaEuBi2", "space_group": "P-4m2", "property": "Bader charges", "method": {"name": "r²SCAN+rVV10, with Bader's analysis of the density", "program": "our DFT code", "known_error": "In our tests on over 100 crystals, our DFT code's and VASP's mean charges of an element differed by 0.01 e in the median, and by about 0.3 e at most, in perchlorates, where our DFT code's match a calculation with all the electrons."}, "notes": ["A Bader charge is not an oxidation state: in a salt it's usually smaller, and in an alloy it also counts how the atoms share the space.", "Our own script averages the atoms' charges, and gives any maximum of the density on a bond between two like atoms of a non-metal or metalloid to those atoms.", "The values leave out spin–orbit coupling.", "The remaining notes are on the crystal's structure and ground state.", "r²SCAN can make the volume of a compound of divalent Eu 5% too small.", "r²SCAN puts europium's filled 4f states too high, so the real gap may be much wider than r²SCAN's.", "The ground state's two gaps alone don't show whether spin–orbit coupling has inverted the bands.", "With spin–orbit coupling a gap in r²SCAN+rVV10 is usually too narrow, unless the bands are inverted, so it needn't be nearer the real one than the gap without.", "r²SCAN+rVV10 can choose the wrong magnetic order, or give one to a crystal that really has none."], "values": {"mean_charges_e": {"Rb": 0.73, "Ca": 1.35, "Eu": 1.17, "Bi": -1.99}, "mean_basin_volumes_Å3": {"Rb": 35.5, "Ca": 17.8, "Eu": 26.2, "Bi": 72.1}}, "structure": {"cell": {"a": 5.496, "c": 8.646}, "sites": [["Rb", "2g", 0, 0.5, 0.3653], ["Ca", "1a", 0, 0, 0], ["Eu", "1b", 0.5, 0.5, 0], ["Bi", "2g", 0, 0.5, 0.796]], "relaxed_in": "r²SCAN+rVV10", "starting_structure": "a calculated one from the Open Quantum Materials Database"}, "ground_state": {"method": "r²SCAN+rVV10", "program": "our DFT code", "energy_above_hull_meV_per_atom": 9, "magnetic_order": "antiferromagnetic"}, "run_times": {"this_property": ["Our DFT code, r²SCAN+rVV10 single point with Bader charges (12 atoms, 75 k-points, spin-polarised): 50 s on 16 vCPUs (Intel Xeon)."]}}